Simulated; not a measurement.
{"formula": "YInMo2O8", "space_group": "P-3m1", "property": "band gap", "method": {"name": "HSE06, without phonons or spin–orbit coupling, but for the values that name the coupling", "program": "dft"}, "values": {"band_gap_eV": 4.01, "gap_type": "direct", "valence_top_at": "A", "conduction_bottom_at": "A", "least_direct_gap_eV": 4.01, "band_gap_with_spin_orbit_eV": 4.0}, "structure": {"cell": {"a": 5.978, "c": 7.432}, "sites": [["Y", "1a", 0, 0, 0], ["In", "1b", 0, 0, 0.5], ["Mo", "2d", "1/3", "2/3", 0.2643], ["O", "2d", "1/3", "2/3", 0.4956], ["O", "6i", 0.1702, 0.8298, 0.1868]], "relaxed_in": "r²SCAN+U (U = 2.7 eV on Mo)", "starting_structure": "a calculated one from the Open Quantum Materials Database"}, "ground_state": {"method": "r²SCAN+U", "program": "dft", "energy_above_hull_meV_per_atom": 161, "band_gap_eV": 3.34, "magnetic_order": "none"}, "notes_on_the_results": {"notes": ["The gap with spin–orbit coupling is HSE06's, less the 0.01 eV that the coupling takes from the gap in r²SCAN on this structure."], "on_the_method": {"known_error": "In our tests on 35 oxides of early transition metals to which it gave over 4 eV, HSE06's gap was always wider than the measured one, mostly an edge of absorption, by 1.0 eV on average."}}, "run_times": {"this_property": ["HSE06 single point with band energies (12 atoms, 36 k-points, bands at 4 k-points): 15 s on 16 vCPUs (AMD EPYC).", "r²SCAN single point, 2 runs (12 atoms): 7 s (36 k-points) and 11 s (240 k-points) on 4 vCPUs (AMD EPYC).", "r²SCAN single point with band energies, 3 runs (12 atoms, 36 k-points): from 8 s (bands at 8 k-points) to 11 s (bands at 39 k-points) on 4 vCPUs (AMD EPYC), summing to 27 s.", "r²SCAN+SOC single point with band energies (12 atoms, 36 k-points, with a search for the band edges over many further k-points): 10 s on 16 vCPUs (AMD EPYC).", "Together these used 9.7 vCPU-minutes.", "Of these, the runs added for a hybrid functional (methods run: HSE06) used 4.0 vCPU-minutes.", "Of these, the runs added for a study of the band edges with spin–orbit coupling (methods run: r²SCAN, r²SCAN+SOC) used 5.7 vCPU-minutes.", "A calculation may also rest on runs that weren't added for it."]}}